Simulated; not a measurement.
{"material": "amorphous SiO₂/largely crystalline HfO₂ with an oxide layer of 75% Nb and 25% Sc", "family": "dipole layers between amorphous silica and largely crystalline hafnia", "design": {"dopant": "Sc", "codopant": "Nb", "share": 75}, "added_cations_1e14_per_cm2": {"Nb": 5.44, "Sc": 1.81}, "method": "Learned potentials made this structure. NEP89 quenched the two films, and PET-MAD relaxed them, and then, with every mass set to 25 u, melted the middle of the stack at 5000 K, held it at 3200 K for 4.5 ps, cooled it to 1400 K in 9 ps and then to 100 K, and relaxed it. r²SCAN at 500 eV (PAW, Γ point, dipole correction) then relaxed it for up to 12 steps, towards 0.12 eV/Å. Atoms tagged 0 stayed where the potentials put them, and those tagged 2 moved as one body. The undoped stacks' and crystalline oxides' values were calculated beforehand in the DFT code, with the same PAW files. A threshold shift is the vacuum step of a blank, which is the same stack with a layer of HfO₂, less this stack's.", "check_against_measurements": "This method missed its check: for six elements, differences between mean shifts were 0.32 V off, where 0.25 was allowed and predicting no change gives 0.44. That supports a large change's direction, and not its size. The other quantities are unchecked. No measured shift was compared for Nb. Measured with Sc alone, in other stacks: −0.05 V for a whole film of its oxide, with fixed charge taken out (Adachi et al., ECS Transactions 11(4), 157, 2007).", "limits": "There is no silicon channel, gate metal or fixed charge, and the layer was put at the interface by hand. The potentials have no explicit long-range electrostatics. PET-MAD's energies favour large dipoles more than r²SCAN's do, so it probably exaggerates differences between layers. The slab's free faces can set its gap. The melt's height is fixed by an assumed volume for each oxide, which the added thickness mostly repeats.", "note": "This is one small glass. Its step scatters from glass to glass by 0.6 to 1.2 V, depending on the layer, so only the mean of many is a prediction. A state's shares are as the DFT code divides it among the atoms, and another division would give other shares.", "zero_of_the_shifts": "The blank only adds HfO₂ to HfO₂, which should shift nothing, yet its vacuum step lies 0.26 ± 0.05 V from that of the stack with no layer, for an unknown cause. So the zero of these shifts is unsure by about that much, and those from the blank were mostly more negative than the measured ones. This layer's mean shift is negative from the blank and positive from the stack with no layer, so the calculation doesn't show which way it moves a threshold.", "threshold_shift_of_all_cells_V": {"mean": -0.205, "standard_error": 0.066, "cells": 126, "mean_from_the_stack_with_no_layer": 0.056}, "r2SCAN": {"vacuum_step_hafnia_less_silica_eV": -0.49, "slab_gap_eV": 2.543, "highest_filled_state_shares": {"O": 0.96, "Si": 0.0, "Hf": 0.04, "Nb": 0.0, "Sc": 0.0}, "lowest_empty_state_shares": {"O": 0.32, "Si": 0.02, "Hf": 0.01, "Nb": 0.65, "Sc": 0.01}, "threshold_shift_V": -1.155, "largest_force_left_eV_per_angstrom": 0.106, "dopants": {"Nb": {"effective_coordination_number": 4.79, "oxygen_bond_angstrom": 1.929, "share_of_its_oxygens_on_Si": 0.17, "share_of_its_oxygens_on_Hf": 0.66}, "Sc": {"effective_coordination_number": 4.04, "oxygen_bond_angstrom": 2.043, "share_of_its_oxygens_on_Si": 0.0, "share_of_its_oxygens_on_Hf": 0.38}}, "Si_O_Si_bridges": 44, "oxygens_on_one_Si": 8, "O_O_bonds": 0}, "structure_from_the_learned_potentials": {"cell_angstrom": [10.5, 10.5, 29.0], "elements": "O Si Si O O Si Si O O Si O O Si O O O O O Si O O O O O O O O O Si O O Si O O O Si Si O O O Si O O O Si O O Si O O Si Si Si O Si O O O O Si O O Si Si Si O Si Si O O O O O O Hf O Hf Hf O O O O Hf Hf O Hf O O O O O O Hf Hf O O Hf Hf O O Hf O O Hf Hf O O O O Hf Hf O O Hf O O Hf O O O O O Hf O O Hf O Hf O Hf O O O O Hf O O O Hf O O O O Hf O O Nb Nb Sc O O O Nb O O O O O O O Nb O O O Sc O O O Nb Nb", "tags": "01110100000101101000111101010101000000001111011110100011100101011101100111221122212122111222121122112212222111121121112212121211122222121122112111111111111111111111111111", "positions_angstrom": [[0.079, 10.281, 7.388], [9.231, 2.068, 10.644], [6.917, 5.612, 10.516], [1.126, 3.701, 9.53], [1.404, 2.57, 7.185], [6.819, 3.217, 8.838], [5.028, 10.358, 6.753], [2.867, 2.865, 5.074], [10.083, 4.404, 7.408], [9.795, 4.608, 5.797], [2.537, 8.238, 8.157], [8.249, 2.837, 9.584], [1.362, 2.436, 5.563], [9.255, 8.32, 11.357], [4.653, 0.343, 10.764], [9.0, 10.304, 5.229], [7.473, 4.588, 11.652], [5.268, 10.115, 8.332], [1.043, 3.939, 7.984], [8.203, 4.44, 5.446], [8.764, 9.085, 8.851], [5.609, 6.22, 11.229], [0.121, 2.499, 11.388], [0.952, 8.888, 10.102], [4.459, 1.349, 6.449], [4.955, 7.728, 16.413], [0.972, 0.906, 5.173], [4.455, 8.248, 10.039], [0.024, 10.211, 5.751], [9.944, 4.551, 17.08], [4.045, 9.175, 6.22], [4.601, 1.968, 10.732], [6.815, 3.069, 7.229], [0.403, 8.743, 5.23], [2.076, 5.134, 7.59], [9.358, 0.05, 8.441], [3.682, 5.298, 7.812], [0.218, 3.483, 5.036], [10.279, 6.094, 5.347], [7.656, 1.917, 5.11], [4.251, 6.724, 10.538], [0.762, 7.016, 12.466], [8.24, 1.836, 11.962], [3.02, 2.434, 10.792], [0.621, 7.326, 5.97], [3.879, 5.627, 9.39], [4.068, 1.966, 15.772], [5.288, 9.628, 9.887], [7.778, 6.857, 9.959], [2.228, 7.192, 5.759], [0.252, 7.718, 11.077], [4.264, 2.882, 5.921], [7.805, 0.562, 5.975], [8.265, 0.832, 7.52], [5.379, 9.976, 19.267], [5.526, 2.413, 9.45], [6.594, 4.779, 9.172], [6.435, 10.212, 5.97], [4.238, 3.925, 7.178], [2.0, 5.934, 12.538], [4.31, 6.599, 7.058], [0.62, 6.6, 9.898], [3.308, 7.849, 6.768], [1.563, 3.185, 10.978], [1.116, 7.804, 8.833], [9.709, 0.775, 9.816], [7.058, 3.302, 5.658], [8.116, 8.421, 10.176], [3.116, 6.671, 11.66], [5.545, 3.432, 5.041], [0.199, 7.421, 7.554], [2.792, 9.849, 14.416], [9.869, 7.293, 20.256], [4.691, 4.137, 14.394], [4.28, 3.854, 22.438], [0.398, 3.857, 23.912], [6.202, 6.78, 17.826], [2.978, 7.696, 18.053], [5.695, 5.609, 21.955], [3.166, 5.604, 22.15], [2.84, 0.353, 23.961], [2.691, 2.227, 18.508], [6.944, 2.103, 23.538], [0.666, 5.761, 19.963], [8.417, 5.604, 22.15], [6.944, 9.103, 23.538], [2.017, 7.599, 19.882], [7.87, 7.756, 17.052], [2.615, 6.99, 16.142], [8.089, 7.353, 23.962], [5.649, 3.857, 23.91], [5.693, 2.107, 21.953], [5.771, 3.353, 16.046], [1.695, 9.102, 23.54], [1.698, 5.715, 18.176], [9.699, 4.256, 20.155], [1.694, 5.603, 23.541], [4.281, 7.354, 22.439], [5.418, 2.615, 12.004], [6.731, 2.167, 14.454], [1.694, 2.103, 23.538], [0.399, 0.357, 23.912], [4.498, 7.592, 13.942], [9.532, 3.854, 22.438], [9.531, 7.356, 22.438], [0.398, 7.359, 23.914], [0.444, 2.108, 21.955], [6.946, 10.294, 19.612], [7.784, 0.637, 17.067], [1.132, 5.546, 16.216], [3.31, 4.282, 18.624], [3.167, 9.103, 22.15], [9.787, 0.397, 20.361], [8.546, 3.966, 18.538], [8.09, 0.353, 23.961], [4.408, 3.735, 20.299], [2.77, 3.289, 14.609], [1.961, 1.868, 13.574], [2.839, 7.351, 23.963], [3.166, 2.106, 22.149], [5.041, 8.443, 18.944], [8.416, 9.105, 22.15], [0.912, 1.958, 19.808], [2.84, 3.853, 23.964], [4.263, 6.092, 18.453], [9.53, 0.355, 22.437], [7.329, 5.468, 18.736], [4.23, 6.088, 15.232], [5.882, 5.384, 16.281], [4.28, 0.355, 22.437], [5.648, 0.358, 23.911], [0.445, 5.609, 21.956], [8.416, 2.105, 22.148], [5.648, 7.357, 23.914], [0.461, 9.052, 19.734], [0.445, 9.107, 21.954], [1.674, 0.143, 19.413], [9.883, 2.086, 18.468], [6.945, 5.603, 23.54], [5.695, 9.107, 21.955], [9.54, 9.622, 15.317], [5.112, 3.266, 17.935], [8.09, 3.853, 23.963], [5.479, 2.184, 19.714], [2.96, 4.343, 16.426], [9.528, 1.661, 14.885], [8.483, 0.64, 18.789], [7.102, 3.063, 12.8], [7.794, 0.38, 15.179], [6.79, 9.317, 10.479], [5.076, 0.639, 18.102], [7.434, 2.413, 19.35], [4.367, 9.088, 15.064], [9.399, 9.514, 18.357], [1.566, 1.177, 16.262], [4.532, 0.376, 20.357], [5.935, 10.026, 14.832], [1.747, 3.93, 19.97], [3.308, 9.577, 17.012], [8.397, 4.136, 13.99], [9.62, 8.315, 16.655], [10.254, 6.881, 15.65], [0.722, 3.908, 14.991], [2.458, 5.542, 14.061], [1.073, 0.444, 14.532], [0.835, 8.273, 17.721], [1.747, 4.427, 11.986], [7.779, 3.33, 16.598], [9.358, 3.428, 15.39], [3.177, 0.978, 17.172]]}, "structure_after_r2SCAN": {"cell_angstrom": [10.5, 10.5, 29.0], "elements": "O Si Si O O Si Si O O Si O O Si O O O O O Si O O O O O O O O O Si O O Si O O O Si Si O O O Si O O O Si O O Si O O Si Si Si O Si O O O O Si O O Si Si Si O Si Si O O O O O O Hf O Hf Hf O O O O Hf Hf O Hf O O O O O O Hf Hf O O Hf Hf O O Hf O O Hf Hf O O O O Hf Hf O O Hf O O Hf O O O O O Hf O O Hf O Hf O Hf O O O O Hf O O O Hf O O O O Hf O O Nb Nb Sc O O O Nb O O O O O O O Nb O O O Sc O O O Nb Nb", "tags": "01110100000101101000111101010101000000001111011110100011100101011101100111221122212122111222121122112212222111121121112212121211122222121122112111111111111111111111111111", "positions_angstrom": [[0.079, 10.281, 7.388], [9.238, 2.11, 10.642], [6.906, 5.666, 10.445], [1.138, 3.658, 9.52], [1.404, 2.57, 7.185], [6.826, 3.242, 8.834], [5.028, 10.358, 6.753], [2.867, 2.865, 5.074], [10.083, 4.404, 7.408], [9.795, 4.608, 5.797], [2.537, 8.238, 8.157], [8.26, 2.872, 9.568], [1.362, 2.436, 5.563], [9.214, 8.352, 11.332], [4.651, 0.405, 10.767], [9.0, 10.304, 5.229], [7.541, 4.682, 11.555], [5.268, 10.115, 8.332], [1.043, 3.939, 7.984], [8.203, 4.44, 5.446], [8.758, 9.092, 8.823], [5.596, 6.222, 11.197], [0.124, 2.539, 11.393], [0.914, 8.933, 10.065], [4.459, 1.349, 6.449], [5.001, 8.175, 16.297], [0.972, 0.906, 5.173], [4.498, 8.287, 10.011], [0.024, 10.211, 5.751], [10.061, 5.087, 16.963], [4.045, 9.175, 6.22], [4.622, 2.038, 10.751], [6.815, 3.069, 7.229], [0.403, 8.743, 5.23], [2.076, 5.134, 7.59], [9.358, 0.05, 8.441], [3.682, 5.298, 7.812], [0.218, 3.483, 5.036], [10.279, 6.094, 5.347], [7.656, 1.917, 5.11], [4.255, 6.772, 10.506], [0.759, 7.147, 12.446], [8.244, 1.915, 11.969], [3.062, 2.538, 10.795], [0.621, 7.326, 5.97], [3.873, 5.653, 9.381], [4.29, 2.371, 15.841], [5.29, 9.688, 9.896], [7.716, 6.931, 9.879], [2.228, 7.192, 5.759], [0.214, 7.773, 11.052], [4.264, 2.882, 5.921], [7.805, 0.562, 5.975], [8.265, 0.832, 7.52], [5.6, 10.524, 19.161], [5.541, 2.447, 9.452], [6.593, 4.816, 9.111], [6.435, 10.212, 5.97], [4.238, 3.925, 7.178], [1.998, 6.064, 12.482], [4.31, 6.599, 7.058], [0.589, 6.638, 9.894], [3.308, 7.849, 6.768], [1.581, 3.246, 11.024], [1.108, 7.824, 8.828], [9.678, 0.791, 9.821], [7.058, 3.302, 5.658], [8.085, 8.47, 10.151], [3.104, 6.81, 11.597], [5.545, 3.432, 5.041], [0.199, 7.421, 7.554], [2.85, 10.25, 14.283], [10.105, 7.919, 20.121], [4.789, 4.457, 14.351], [4.566, 4.485, 22.311], [0.684, 4.488, 23.785], [6.343, 7.304, 17.675], [3.109, 8.15, 17.851], [5.982, 6.24, 21.828], [3.452, 6.235, 22.023], [3.126, 0.984, 23.833], [2.876, 2.819, 18.442], [7.23, 2.734, 23.411], [0.875, 6.358, 19.84], [8.704, 6.235, 22.023], [7.231, 9.733, 23.411], [2.228, 8.186, 19.731], [8.001, 8.306, 16.908], [2.721, 7.434, 15.942], [8.376, 7.983, 23.835], [5.935, 4.488, 23.783], [5.979, 2.738, 21.826], [5.919, 3.785, 15.99], [1.981, 9.732, 23.412], [1.864, 6.25, 18.04], [9.912, 4.853, 20.017], [1.981, 6.234, 23.413], [4.568, 7.985, 22.312], [5.466, 2.695, 12.002], [6.848, 2.479, 14.472], [1.981, 2.734, 23.411], [0.685, 0.988, 23.784], [4.586, 7.962, 13.801], [9.818, 4.485, 22.311], [9.817, 7.986, 22.311], [0.684, 7.989, 23.787], [0.73, 2.738, 21.827], [7.15, 10.93, 19.492], [7.962, 1.134, 16.954], [1.26, 5.963, 16.084], [3.516, 4.829, 18.539], [3.453, 9.734, 22.023], [10.128, 1.003, 20.199], [8.717, 4.555, 18.431], [8.376, 0.983, 23.834], [4.654, 4.317, 20.192], [2.883, 3.48, 14.727], [2.058, 2.296, 13.38], [3.126, 7.982, 23.836], [3.452, 2.736, 22.022], [5.304, 8.993, 18.812], [8.703, 9.735, 22.023], [1.126, 2.58, 19.636], [3.127, 4.484, 23.836], [4.436, 6.632, 18.351], [9.816, 0.986, 22.31], [7.488, 6.038, 18.615], [4.324, 6.439, 15.096], [6.008, 5.854, 16.153], [4.566, 0.985, 22.31], [5.934, 0.989, 23.784], [0.732, 6.239, 21.828], [8.703, 2.736, 22.021], [5.934, 7.988, 23.786], [0.684, 9.625, 19.581], [0.731, 9.738, 21.827], [1.906, 0.714, 18.914], [10.102, 2.664, 18.299], [7.231, 6.234, 23.412], [5.981, 9.738, 21.828], [9.722, 10.06, 15.175], [5.318, 3.809, 17.88], [8.377, 4.484, 23.835], [5.72, 2.757, 19.626], [3.126, 4.84, 16.365], [9.658, 2.052, 14.832], [8.712, 1.21, 18.644], [7.149, 3.228, 12.76], [7.907, 0.708, 15.084], [6.799, 9.404, 10.48], [5.204, 1.134, 17.962], [7.673, 2.971, 19.238], [4.437, 9.469, 14.902], [9.592, 10.061, 18.24], [1.892, 1.89, 15.994], [4.746, 0.953, 20.234], [6.037, 10.366, 14.711], [1.952, 4.522, 19.888], [3.372, 10.02, 16.877], [8.463, 4.401, 13.869], [9.784, 8.781, 16.538], [10.401, 7.35, 15.542], [0.828, 4.251, 14.981], [2.524, 5.773, 13.989], [1.19, 0.902, 14.417], [0.976, 8.749, 17.597], [1.681, 4.612, 11.87], [7.93, 3.81, 16.545], [9.458, 3.821, 15.304], [3.279, 1.366, 17.249]]}, "run_times": ["melt and quench of 2 cells with the learned potential PET-MAD, 64 runs (170 atoms): 2,147 to 6,907 s each on 4 vCPUs (AMD EPYC, Intel Xeon).", "r²SCAN relaxation, 126 runs (170 atoms): 148 to 974 s each on 16 vCPUs (AMD EPYC, Intel Xeon).", "HSE06 single point, 4 runs (170 atoms): 543 to 800 s each on 16 vCPUs (AMD EPYC, Intel Xeon)."]}